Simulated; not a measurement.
{"material": "amorphous SiO₂/largely crystalline HfO₂ with an oxide layer of 75% Sr and 25% Nd", "family": "dipole layers between amorphous silica and largely crystalline hafnia", "design": {"dopant": "Nd", "codopant": "Sr", "share": 75}, "added_cations_1e14_per_cm2": {"Nd": 1.81, "Sr": 5.44}, "method": "Learned potentials made this structure. NEP89 quenched the two films, and PET-MAD relaxed them, and then, with every mass set to 25 u, melted the middle of the stack at 5000 K, held it at 3200 K for 4.5 ps, cooled it to 1400 K in 9 ps and then to 100 K, and relaxed it. r²SCAN in our DFT code at 500 eV (PAW, Γ point, dipole correction) then relaxed it for up to 12 steps, towards 0.12 eV/Å. Atoms tagged 0 stayed where the potentials put them, and those tagged 2 moved as one body. The undoped stacks' and crystalline oxides' values were calculated beforehand in our DFT code, with the same PAW files. A threshold shift is the vacuum step of a blank, which is the same stack with a layer of HfO₂, less this stack's. The learned potential is poor for open 4f shells, so it melted La in place of Nd, and only the DFT relaxation tells the two apart. There Nd is trivalent, with its 4f electrons held in the core, so their levels are left out of the gap.", "check_against_measurements": "This method missed its check: for six elements, differences between mean shifts were 0.32 V off, where 0.25 was allowed and predicting no change gives 0.44. That supports a large change's direction, and not its size. The other quantities are unchecked. No measured shift was compared for Nd. Measured with Sr alone, in other stacks: the most negative of five caps of unknown dose (Kirsch et al., Applied Physics Letters, 2008), whose shifts were 0.25 to 0.6 V in size (Sivasubramani et al., VLSI Symposium 2007).", "limits": "There is no silicon channel, gate metal or fixed charge, and the layer was put at the interface by hand. The potentials have no explicit long-range electrostatics. PET-MAD's energies favour large dipoles more than r²SCAN's do, so it probably exaggerates differences between layers. The slab's free faces can set its gap. The melt's height is fixed by an assumed volume for each oxide, which the added thickness mostly repeats.", "note": "This is one small glass. Its step scatters from glass to glass by 0.6 to 1.2 V, depending on the layer, so only the mean of many is a prediction. A state's shares are as our DFT code divides it among the atoms, and another division would give other shares.", "caution": "Some of these results are doubtful; see the notes after them.", "zero_of_the_shifts": "The blank only adds HfO₂ to HfO₂, which should shift nothing, yet its vacuum step lies 0.26 ± 0.05 V from that of the stack with no layer, for an unknown cause. So the zero of these shifts is unsure by about that much, and those from the blank were mostly more negative than the measured ones.", "threshold_shift_of_all_cells_V": {"mean": -0.955, "standard_error": 0.083, "cells": 128, "mean_from_the_stack_with_no_layer": -0.69}, "r2SCAN": {"vacuum_step_hafnia_less_silica_eV": -1.615, "slab_gap_eV": 3.922, "highest_filled_state_shares": {"O": 0.95, "Si": 0.02, "Hf": 0.01, "Sr": 0.02, "Nd": 0.0}, "lowest_empty_state_shares": {"O": 0.4, "Si": 0.0, "Hf": 0.59, "Sr": 0.0, "Nd": 0.0}, "threshold_shift_V": 0.881, "largest_force_left_eV_per_angstrom": 0.101, "dopants": {"Nd": {"effective_coordination_number": 5.32, "oxygen_bond_angstrom": 2.391, "share_of_its_oxygens_on_Si": 0.25, "share_of_its_oxygens_on_Hf": 0.83}, "Sr": {"effective_coordination_number": 5.65, "oxygen_bond_angstrom": 2.542, "share_of_its_oxygens_on_Si": 0.47, "share_of_its_oxygens_on_Hf": 0.77}}, "Si_O_Si_bridges": 39, "oxygens_on_one_Si": 18, "O_O_bonds": 0}, "structure_from_the_learned_potentials": {"cell_angstrom": [10.5, 10.5, 29.0], "elements": "O O Si O O O O O O O Si O O O Si Si O O Si Si O O Si Si O O Si O Si Si O Si Si Si Si Si O Si Si O Si O Si O O O O O Si O O O O O O Si O O O O O O O Si O O Si O O O O O O Hf Hf Hf O O O Hf O O O O O Hf O O O Hf Hf Hf O O O Hf O O O O O Hf O O O O O O O Hf O O O O Hf O Hf O O Hf Hf O O O Hf O O O O O Hf O Hf Hf Hf Hf O Hf O O O Hf O Hf Sr O O O O O O O O Nd Sr Sr O Sr Sr Sr Nd", "tags": "10100010110100101111011010000011100011111111101011110000100000100001011122112221211122111112122221211212212122121111121221112222222111121112222111111111111111111", "positions_angstrom": [[8.323, 8.772, 9.925], [10.096, 2.97, 6.025], [0.028, 0.668, 11.056], [10.276, 7.886, 8.148], [8.275, 9.634, 7.505], [0.673, 5.413, 7.267], [5.55, 2.73, 17.526], [6.567, 9.819, 5.36], [1.124, 6.109, 9.637], [2.095, 10.435, 15.649], [7.968, 6.648, 6.374], [4.015, 8.818, 12.179], [10.433, 0.871, 7.57], [6.603, 4.826, 8.366], [7.136, 8.193, 10.877], [10.237, 1.318, 6.015], [4.097, 4.37, 12.954], [0.542, 10.388, 17.746], [7.08, 1.78, 14.217], [0.912, 6.736, 11.102], [8.426, 7.992, 5.518], [6.438, 1.365, 12.796], [5.194, 3.396, 16.051], [3.906, 7.888, 7.924], [3.857, 6.322, 11.12], [9.047, 0.356, 5.391], [1.273, 0.52, 8.401], [5.052, 3.951, 6.545], [8.095, 9.594, 5.892], [8.754, 8.41, 8.457], [5.092, 4.983, 16.073], [3.526, 7.897, 10.962], [3.276, 2.358, 9.794], [2.573, 0.771, 5.861], [4.541, 2.48, 6.996], [5.128, 10.182, 6.025], [0.945, 1.381, 12.201], [1.682, 0.759, 16.946], [9.416, 8.442, 12.271], [6.075, 9.362, 10.874], [6.772, 5.058, 9.965], [1.902, 8.042, 11.157], [4.094, 4.742, 11.402], [3.047, 3.772, 10.584], [1.194, 5.877, 12.422], [2.347, 10.496, 7.296], [7.999, 4.1, 10.393], [4.578, 6.407, 7.775], [9.402, 3.331, 10.028], [10.315, 3.889, 11.24], [5.555, 4.41, 10.788], [8.675, 2.204, 14.014], [7.896, 7.128, 7.943], [5.435, 1.147, 6.707], [3.135, 2.264, 6.199], [9.962, 4.317, 6.988], [3.922, 2.55, 15.556], [4.354, 2.448, 8.602], [2.32, 7.533, 7.686], [6.473, 6.124, 6.017], [8.878, 5.3, 6.264], [1.109, 0.936, 5.18], [3.973, 8.383, 9.468], [0.96, 6.769, 8.161], [9.624, 3.639, 8.434], [4.681, 8.892, 6.911], [5.628, 5.337, 7.168], [1.906, 1.906, 9.05], [3.78, 10.468, 5.101], [9.773, 9.976, 11.894], [0.993, 2.17, 16.446], [0.781, 10.328, 9.799], [5.814, 5.652, 21.888], [7.069, 2.15, 23.469], [5.628, 2.487, 19.481], [2.525, 1.762, 19.935], [8.538, 5.655, 22.075], [5.815, 2.151, 21.887], [5.777, 0.402, 23.844], [9.822, 3.625, 13.158], [5.776, 7.407, 23.844], [4.345, 0.719, 20.194], [10.295, 7.099, 16.141], [2.072, 7.144, 14.902], [0.522, 3.903, 23.836], [9.654, 7.403, 22.362], [7.151, 7.121, 16.022], [4.045, 7.513, 20.164], [3.898, 0.518, 13.617], [5.014, 0.183, 12.012], [1.725, 7.302, 16.849], [7.071, 9.149, 23.469], [3.998, 3.531, 20.155], [3.29, 2.154, 22.084], [5.818, 9.148, 21.886], [9.652, 3.903, 22.361], [0.523, 0.402, 23.837], [9.484, 7.402, 20.268], [8.539, 9.152, 22.076], [1.38, 3.186, 19.076], [2.938, 1.031, 17.981], [4.402, 7.406, 22.374], [10.212, 8.138, 13.636], [8.219, 7.401, 23.892], [2.964, 3.903, 23.896], [1.482, 7.914, 18.914], [5.776, 3.905, 23.844], [9.284, 2.551, 17.843], [8.217, 3.903, 23.888], [1.814, 9.152, 23.469], [9.656, 3.963, 20.324], [0.522, 7.403, 23.837], [7.236, 6.839, 18.862], [7.106, 1.11, 19.4], [8.399, 5.545, 19.834], [5.367, 9.362, 18.449], [8.742, 2.232, 19.674], [0.565, 5.647, 21.88], [9.367, 5.374, 18.06], [1.816, 5.651, 23.468], [7.071, 5.653, 23.469], [3.386, 8.351, 17.287], [6.412, 3.155, 14.896], [7.176, 3.782, 19.76], [9.652, 0.404, 22.363], [3.287, 9.155, 22.084], [2.963, 0.404, 23.899], [3.288, 5.654, 22.082], [0.562, 2.151, 21.882], [8.218, 0.402, 23.891], [4.403, 0.404, 22.375], [9.529, 0.397, 20.25], [0.38, 6.272, 14.219], [0.139, 9.287, 19.475], [3.503, 9.144, 19.196], [4.404, 3.905, 22.372], [3.85, 1.312, 10.889], [0.419, 3.785, 17.504], [8.997, 5.303, 13.686], [0.564, 9.148, 21.882], [8.535, 2.152, 22.075], [1.816, 2.152, 23.468], [2.962, 7.403, 23.897], [8.611, 7.183, 17.232], [9.149, 0.61, 16.288], [7.813, 8.147, 12.387], [1.858, 10.381, 20.03], [8.921, 8.993, 18.086], [9.464, 1.704, 10.32], [0.732, 4.135, 14.449], [6.812, 6.631, 10.476], [6.965, 0.619, 15.327], [9.924, 7.333, 11.192], [7.137, 9.247, 19.76], [4.648, 0.15, 16.114], [5.236, 6.752, 17.576], [1.746, 5.415, 17.426], [6.529, 5.653, 14.139], [2.124, 5.643, 19.912], [1.982, 9.402, 13.483], [2.752, 2.592, 13.62]]}, "structure_after_r2SCAN": {"cell_angstrom": [10.5, 10.5, 29.0], "elements": "O O Si O O O O O O O Si O O O Si Si O O Si Si O O Si Si O O Si O Si Si O Si Si Si Si Si O Si Si O Si O Si O O O O O Si O O O O O O Si O O O O O O O Si O O Si O O O O O O Hf Hf Hf O O O Hf O O O O O Hf O O O Hf Hf Hf O O O Hf O O O O O Hf O O O O O O O Hf O O O O Hf O Hf O O Hf Hf O O O Hf O O O O O Hf O Hf Hf Hf Hf O Hf O O O Hf O Hf Sr O O O O O O O O Nd Sr Sr O Sr Sr Sr Nd", "tags": "10100010110100101111011010000011100011111111101011110000100000100001011122112221211122111112122221211212212122121111121221112222222111121112222111111111111111111", "positions_angstrom": [[8.378, 8.751, 9.942], [10.096, 2.97, 6.025], [0.006, 0.615, 11.068], [10.276, 7.886, 8.148], [8.275, 9.634, 7.505], [0.673, 5.413, 7.267], [5.591, 2.233, 17.408], [6.567, 9.819, 5.36], [1.159, 6.065, 9.602], [2.186, 10.101, 15.621], [7.968, 6.648, 6.374], [4.101, 8.64, 12.18], [10.433, 0.871, 7.57], [6.603, 4.826, 8.366], [7.205, 8.124, 10.889], [10.237, 1.318, 6.015], [4.204, 4.326, 12.957], [0.581, 10.015, 17.67], [7.148, 1.45, 14.138], [0.964, 6.687, 11.061], [8.426, 7.992, 5.518], [6.486, 1.146, 12.701], [5.249, 3.037, 16.001], [3.906, 7.888, 7.924], [3.858, 6.234, 11.017], [9.047, 0.356, 5.391], [1.273, 0.52, 8.401], [5.052, 3.951, 6.545], [8.095, 9.594, 5.892], [8.754, 8.41, 8.457], [5.239, 4.618, 16.097], [3.563, 7.812, 10.922], [3.279, 2.312, 9.792], [2.573, 0.771, 5.861], [4.541, 2.48, 6.996], [5.128, 10.182, 6.025], [0.803, 1.473, 12.228], [1.703, 0.424, 16.885], [9.495, 8.331, 12.302], [6.102, 9.241, 10.834], [6.794, 5.003, 9.962], [1.942, 8.007, 11.103], [4.125, 4.687, 11.4], [3.057, 3.682, 10.653], [1.309, 5.814, 12.341], [2.347, 10.496, 7.296], [7.983, 4.0, 10.377], [4.578, 6.407, 7.775], [9.396, 3.279, 10.004], [10.337, 3.845, 11.171], [5.572, 4.353, 10.771], [8.739, 1.858, 13.968], [7.896, 7.128, 7.943], [5.435, 1.147, 6.707], [3.135, 2.264, 6.199], [9.962, 4.317, 6.988], [3.921, 2.311, 15.477], [4.354, 2.448, 8.602], [2.32, 7.533, 7.686], [6.473, 6.124, 6.017], [8.878, 5.3, 6.264], [1.109, 0.936, 5.18], [3.994, 8.386, 9.46], [0.96, 6.769, 8.161], [9.624, 3.639, 8.434], [4.681, 8.892, 6.911], [5.628, 5.337, 7.168], [1.898, 1.906, 9.046], [3.78, 10.468, 5.101], [9.898, 9.871, 11.951], [0.972, 1.812, 16.382], [0.791, 10.332, 9.812], [5.857, 5.191, 21.78], [7.112, 1.689, 23.361], [5.638, 1.999, 19.365], [2.53, 1.353, 19.873], [8.58, 5.193, 21.966], [5.858, 1.69, 21.779], [5.82, -0.06, 23.736], [9.993, 3.171, 13.036], [5.818, 6.946, 23.735], [4.358, 0.258, 20.105], [10.351, 6.693, 16.073], [2.141, 6.764, 14.863], [0.565, 3.442, 23.727], [9.697, 6.941, 22.254], [7.247, 6.763, 15.911], [4.084, 7.044, 20.072], [3.896, 0.346, 13.534], [5.007, 0.046, 11.942], [1.77, 6.866, 16.782], [7.114, 8.688, 23.361], [4.032, 3.071, 20.064], [3.333, 1.692, 21.975], [5.861, 8.686, 21.777], [9.695, 3.441, 22.253], [0.566, -0.059, 23.728], [9.479, 6.952, 20.171], [8.582, 8.69, 21.967], [1.387, 2.788, 19.051], [2.945, 0.73, 17.924], [4.444, 6.944, 22.265], [10.272, 7.909, 13.647], [8.262, 6.939, 23.784], [3.007, 3.441, 23.787], [1.504, 7.466, 18.847], [5.819, 3.444, 23.736], [9.277, 2.093, 17.787], [8.26, 3.441, 23.779], [1.857, 8.69, 23.361], [9.642, 3.513, 20.217], [0.565, 6.941, 23.728], [7.266, 6.442, 18.772], [7.11, 0.624, 19.314], [8.374, 5.091, 19.738], [5.432, 8.926, 18.415], [8.726, 1.771, 19.601], [0.608, 5.185, 21.771], [9.356, 4.924, 17.965], [1.858, 5.189, 23.36], [7.114, 5.191, 23.36], [3.392, 7.994, 17.239], [6.458, 2.792, 14.846], [7.162, 3.314, 19.665], [9.696, -0.058, 22.255], [3.33, 8.694, 21.975], [3.006, -0.058, 23.79], [3.331, 5.193, 21.974], [0.605, 1.689, 21.773], [8.262, -0.06, 23.782], [4.446, -0.058, 22.266], [9.53, -0.069, 20.156], [0.41, 5.931, 14.112], [0.2, 8.869, 19.36], [3.575, 8.726, 19.156], [4.447, 3.444, 22.264], [3.819, 1.227, 10.869], [0.401, 3.374, 17.5], [9.146, 4.885, 13.672], [0.607, 8.686, 21.773], [8.578, 1.69, 21.967], [1.859, 1.691, 23.359], [3.005, 6.941, 23.788], [8.662, 6.768, 17.157], [9.137, 0.177, 16.221], [7.884, 8.108, 12.393], [1.886, 9.959, 19.945], [8.957, 8.588, 17.997], [9.412, 1.641, 10.352], [0.964, 3.804, 14.185], [6.898, 6.558, 10.497], [6.984, 0.246, 15.191], [9.965, 7.253, 11.176], [7.251, 8.792, 19.671], [4.664, -0.104, 16.046], [5.302, 6.485, 17.439], [1.747, 4.972, 17.347], [6.639, 5.227, 14.083], [2.228, 5.201, 19.798], [2.093, 9.062, 13.533], [2.899, 2.481, 13.492]]}, "notes_on_the_results": {"known_limit": "Where our DFT code holds a lanthanide's 4f shell in the core, it uses pslibrary's PAW files with an added f projector. That projector was set by agreement with VASP, so a repeat in VASP isn't wholly independent. "}, "run_times": ["melt and quench of 2 cells with the learned potential PET-MAD, 64 runs (161 atoms): 1,930 to 5,712 s each on 4 vCPUs (AMD EPYC, Intel Xeon).", "r²SCAN relaxation in our DFT code, 128 runs (161 atoms): 146 to 1,354 s each on 16 vCPUs (AMD EPYC, Intel Xeon).", "HSE06 single point in our DFT code, 4 runs (161 atoms): 535 to 1,103 s each on 16 vCPUs (AMD EPYC, Intel Xeon)."]}